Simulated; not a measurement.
{"formula": "KCo2S2", "space_group": "I4/mmm", "property": "electric field gradients and quadrupole couplings", "method": {"name": "r²SCAN", "program": "dft", "known_error": "In our tests on 74 crystals, none a known magnet or with a U, 83 quadrupole couplings lay typically 10% from the measured ones, but small ones can be far off, and in four salts with nearly degenerate d orbitals Fe's Mössbauer splittings were mostly 1.6 to 3 times too large."}, "notes": ["The gradients are for atoms at rest. Vzz is the tensor's principal value of largest size. A coupling is the size of eQVzz/h, for the isotope's tabulated quadrupole moment Q (Stone, IAEA, INDC(NDS)-0833, 2021).", "The gradients are those of the magnetic state, whose order, uneven filling of the orbitals or slight distortion can give a site a gradient or an asymmetry that the structure's symmetry forbids. Where it makes a site's atoms differ, the largest is given. An NQR line leaves out the hyperfine field of that order, which would split it.", "The remaining notes are on the crystal's structure and ground state.", "r²SCAN can give a metal moments that are too large, or that the real one lacks, and can choose the wrong order.", "r²SCAN puts the magnetic metals Cr, Fe and Co too low in energy beside many of their compounds, so this crystal's energy above the hull may be too high."], "caution": "Some of these results are doubtful; see the notes after them.", "values": {"sites": {"K": {"Vzz_1e21_V_per_m2": -1.26, "asymmetry": 0.0, "isotope": "39K", "quadrupole_coupling_size_MHz": 1.83, "highest_NQR_line_MHz": 0.915}, "Co": {"Vzz_1e21_V_per_m2": 1.55, "asymmetry": 0.0, "Vzz_axis": "along c", "isotope": "59Co", "quadrupole_coupling_size_MHz": 15.7, "highest_NQR_line_MHz": 3.37}, "S": {"Vzz_1e21_V_per_m2": -1.29, "asymmetry": 0.0, "isotope": "33S", "quadrupole_coupling_size_MHz": 2.16, "highest_NQR_line_MHz": 1.08}}}, "structure": {"cell": {"a": 3.668, "c": 13.709}, "sites": [["K", "2a", 0, 0, 0], ["Co", "4d", 0, 0.5, 0.25], ["S", "4e", 0, 0, 0.3549]], "relaxed_in": "r²SCAN", "starting_structure": "a calculated one from the Materials Project"}, "ground_state": {"method": "r²SCAN", "program": "dft", "energy_above_hull_meV_per_atom": 17, "magnetic_order": "antiferromagnetic", "kind_of_order_is_decided_in_this_method": false}, "notes_on_the_results": {"notes": ["By Löwdin's projections, Co's d orbitals hold 7.70 electrons, and dxy + dx²−y² − (dxz + dyz)/2 − dz² is +0.07, with z along the axis of Vzz. These counts move charge from anions to cations, so they compare only between sites with like neighbours, and to about 0.03 electron. A positive imbalance makes Vzz more positive, but uneven p orbitals, which aren't counted, often outweigh it.", "At K and S, a coarser mesh of k-points may change the gradient by up to a quarter, or by 0.04 × 10²¹ V/m² where it is small.", "The remaining notes are on the crystal's structure and ground state.", "The magnetic order is undecided, since the lowest states are too close to rank with confidence.", "The Co ions lie on a symmetry axis and, by a rough count from the net moment, may have their d level partly filled, and no run started from a Jahn–Teller distortion that alternates from ion to ion. So r²SCAN could have missed a gap that needs such a distortion, or an order of the orbitals or charges."]}, "run_times": {"this_property": ["r²SCAN single point with electric field gradients, 2 runs (10 atoms, spin-polarised): 27 s (972 k-points) and 50 s (2,048 k-points) on 16 vCPUs (AMD EPYC).", "r²SCAN single point (10 atoms, 576 k-points, spin-polarised): 22 s on 16 vCPUs (AMD EPYC).", "Together these used 26 vCPU-minutes."]}}